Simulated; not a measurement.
{"formula": "YZn3Mn4O12", "space_group": "Im-3", "property": "plasma frequency and Fermi velocity", "method": {"name": "r²SCAN+U (U = 1.7 eV on Mn)", "program": "The DFT code and BoltzTraP2 26.3.1", "known_error": "In our tests on 28 metals, its plasma frequencies missed the measured ones by 13% in the median and were mostly too high, most of all in the magnets Fe and FeSn, at 1.7 and 2.6 times the measured."}, "notes": ["BoltzTraP2 interpolated the bands from 76 irreducible k-points. The sums over the Fermi surface are at 300 K, without spin–orbit coupling. The plasma frequency is Drude's, unscreened. All electrons are taken to have one mean free path λ, which isn't calculated. Correlations that make electrons heavier are left out.", "These figures depend on the U, and this method can leave a real Mott insulator metallic.", "These are the figures of the magnetic order that is given, and can change much with that order.", "The remaining notes are on the crystal's structure and ground state.", "r²SCAN+U can choose the wrong magnetic order, or give one to a crystal that really has none."], "caution": "The crystal's structure or ground state is in some doubt; see the notes after the results.", "values": {"plasma_frequency_eV": 2.26, "rms_fermi_velocity_1e5_m_per_s": 4.27, "resistivity_times_mean_free_path_1e-16_ohm_m2": 42.1, "spin_polarisation_of_current_percent": 100}, "structure": {"cell": {"a": 7.313}, "sites": [["Y", "2a", 0, 0, 0], ["Zn", "6b", 0, 0.5, 0.5], ["Mn", "8c", 0.25, 0.25, 0.25], ["O", "24g", 0, 0.183, 0.2951]], "relaxed_in": "r²SCAN+U (U = 1.7 eV on Mn)", "starting_structure": "a calculated one from the Open Quantum Materials Database"}, "ground_state": {"method": "r²SCAN+U", "program": "dft", "energy_above_hull_meV_per_atom": 89, "magnetic_order": "ferromagnetic"}, "notes_on_the_results": {"notes": ["The mean plasma frequency is 2.26 eV for the majority spin and 0.00 eV for the minority spin, which add in squares. In these sums the two spins have 0.10 and 0.00 states per eV and atom. With one relaxation time, the current's spin polarisation is 100%, in favour of the majority spin.", "The remaining notes are on the crystal's structure and ground state.", "The crystal comes out as a metal with its U, which suits insulators: a U favours moments, and an order of charges or orbitals that would open a gap can be missed."]}, "run_times": {"this_property": ["r²SCAN+U single point with band energies, 3 runs (20 atoms, 8×8×8 k-mesh, spin-polarised): from 12 s (bands at 76 k-points) to 68 s (bands at 320 k-points) on 16 vCPUs, summing to 2.4 min.", "BoltzTraP2, band interpolation and Boltzmann transport, 2 runs (20 atoms, 4 bands): 3 s (35 irreducible k-points) and 3 s (76 irreducible k-points) on 4 vCPUs (AMD EPYC).", "Together these used 39 vCPU-minutes."]}}